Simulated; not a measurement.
{"formula": "Fe2Pt", "space_group": "Pnma", "property": "plasma frequency and Fermi velocity", "method": {"name": "r²SCAN", "program": "The DFT code and BoltzTraP2 26.3.1", "known_error": "In our tests on 28 metals, its plasma frequencies missed the measured ones by 13% in the median and were mostly too high, most of all in the magnets Fe and FeSn, at 1.7 and 2.6 times the measured."}, "notes": ["BoltzTraP2 interpolated the bands from 531 irreducible k-points. The sums over the Fermi surface are at 300 K, without spin–orbit coupling. The plasma frequency is Drude's, unscreened. All electrons are taken to have one mean free path λ, which isn't calculated. Correlations that make electrons heavier are left out.", "These are the figures of the magnetic order that is given, and can change much with that order.", "The remaining notes are on the crystal's structure and ground state.", "r²SCAN puts the magnetic metals Cr, Fe and Co too low in energy beside many of their compounds, so one that has been made can seem unstable, most of all where that element is among its competing phases.", "r²SCAN can give a metal moments that are too large, or that the real one lacks, and can choose the wrong order."], "values": {"plasma_frequency_eV": 4.9, "rms_fermi_velocity_1e5_m_per_s": 4.82, "resistivity_times_mean_free_path_1e-16_ohm_m2": 13.6, "lowest_plasma_frequency_eV": 4.47, "highest_plasma_frequency_eV": 5.12, "resistivity_times_mean_free_path_along_best_axis_1e-16_ohm_m2": 13.0, "resistivity_times_mean_free_path_along_worst_axis_1e-16_ohm_m2": 14.7, "spin_polarisation_of_current_percent": 67}, "structure": {"cell": {"a": 5.31, "b": 3.783, "c": 7.99}, "sites": [["Fe", "4c", 0.1137, 0.25, 0.0718], ["Fe", "4c", 0.1448, 0.25, 0.738], ["Pt", "4c", 0.1204, 0.25, 0.4049]], "relaxed_in": "r²SCAN", "starting_structure": "a calculated one from the Alexandria database"}, "ground_state": {"method": "r²SCAN", "program": "dft", "energy_above_hull_meV_per_atom": 37, "magnetic_order": "ferromagnetic"}, "notes_on_the_results": {"notes": ["The plasma frequency is 5.12 eV along a, 5.10 along c and 4.47 along b, with a root mean square of 4.90.", "The resistivity times λ is 13.0 × 10⁻¹⁶ Ω m² along c, 13.2 along a and 14.7 along b, with a harmonic mean of 13.6.", "The mean plasma frequency is 4.48 eV for the majority spin and 1.98 eV for the minority spin, which add in squares. In these sums the two spins have 0.13 and 0.39 states per eV and atom, with root-mean-square velocities of 8.75 and 2.26 × 10⁵ m/s. With one relaxation time, the current's spin polarisation is 67%, in favour of the majority spin."]}, "run_times": {"this_property": ["r²SCAN single point with band energies, 8 runs (12 atoms, 560 k-points, spin-polarised): from 24 s (bands at 224 k-points) to 44 s (bands at 160 k-points) on 16 vCPUs (AMD EPYC), summing to 4.6 min.", "BoltzTraP2, band interpolation and Boltzmann transport, 3 runs (12 atoms, 19 bands): from 30 s (90 irreducible k-points) to 41 s (531 irreducible k-points) on 4 vCPUs (AMD EPYC), summing to 1.7 min.", "Together these used 80 vCPU-minutes."]}}